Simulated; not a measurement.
{"material": "amorphous SiO₂/largely crystalline HfO₂ with an oxide layer of Mg, at 10.9×10¹⁴ cations/cm²", "family": "thinner and thicker dipole layers between amorphous silica and largely crystalline hafnia", "design": {"dopant": "Mg", "codopant": null, "share": 50, "cations": 12}, "added_cations_1e14_per_cm2": {"Mg": 10.88}, "method": "Learned potentials made this structure. NEP89 quenched the two films, and PET-MAD relaxed them, and then, with every mass set to 25 u, melted the middle of the stack at 5000 K, held it at 3200 K for 4.5 ps, cooled it to 1400 K in 9 ps and then to 100 K, and relaxed it. r²SCAN at 500 eV (PAW, Γ point, dipole correction) then relaxed it for up to 12 steps, towards 0.12 eV/Å. Atoms tagged 0 stayed where the potentials put them, and those tagged 2 moved as one body. The undoped stacks' and crystalline oxides' values were calculated beforehand in the DFT code, with the same PAW files. A threshold shift is the vacuum step of a blank, which is the same stack with a layer of HfO₂, less this stack's. The blank's layer has as many cations as this one. What HSE06 adds to the blank is taken from a blank with eight. No cell was tested for whether bonds still join the silica to the hafnia.", "check_against_measurements": "At this dose the method failed its check. With La, Al and Y, mean shifts from the blank were 0.37 V off, where predicting no shift gives 0.29, though the three came out in the measured order. From the stack with no layer, which wasn't the check's zero, they were 0.20 V off. The measured values were interpolated or scaled from other doses, and the other elements and quantities are unchecked at this one. Measured with Mg alone, in other stacks: −0.2 V (Ritzenthaler et al., ICICDT 2015) and −0.5 V (Sato et al., VLSI Symposium 2008), both at unknown doses.", "limits": "There is no silicon channel, gate metal or fixed charge, and the layer was put at the interface by hand. The potentials have no explicit long-range electrostatics. PET-MAD's energies favour large dipoles more than r²SCAN's do, so it probably exaggerates differences between layers. The slab's free faces can set its gap. The melt's height is fixed by an assumed volume for each oxide, which the added thickness mostly repeats.", "note": "This is one small glass. Its step scatters from glass to glass by 0.6 to 1.2 V, depending on the layer, so only the mean of many is a prediction. A state's shares are as the DFT code divides it among the atoms, and another division would give other shares.", "zero_of_the_shifts": "The blank only adds HfO₂ to HfO₂, which should shift nothing, yet its vacuum step lies 0.41 ± 0.05 V from that of the stack with no layer, for an unknown cause. So the zero of these shifts is unsure by about that much, and those from the blank were mostly more negative than the measured ones.", "threshold_shift_of_all_cells_V": {"mean": -0.498, "standard_error": 0.091, "cells": 128, "mean_from_the_stack_with_no_layer": -0.088}, "r2SCAN": {"vacuum_step_hafnia_less_silica_eV": -0.966, "slab_gap_eV": 4.327, "highest_filled_state_shares": {"O": 0.95, "Si": 0.0, "Hf": 0.04, "Mg": 0.01}, "lowest_empty_state_shares": {"O": 0.41, "Si": 0.0, "Hf": 0.59, "Mg": 0.0}, "threshold_shift_V": -0.504, "largest_force_left_eV_per_angstrom": 0.052, "dopants": {"Mg": {"effective_coordination_number": 4.47, "oxygen_bond_angstrom": 2.044, "share_of_its_oxygens_on_Si": 0.55, "share_of_its_oxygens_on_Hf": 0.57}}, "Si_O_Si_bridges": 38, "oxygens_on_one_Si": 20, "O_O_bonds": 0}, "structure_from_the_learned_potentials": {"cell_angstrom": [10.5, 10.5, 29.0], "elements": "O O O O O Si Si O Si Si Si O Si Si O O O Si O Si Si O O Si Si Si O O O O O Si O O O O O O O O Si O O O Si O O O O O O O O Si O O O Si Si O Si Si Si O Si O Si O O O O O Hf O O O Hf O Hf O O O O O O O Hf O O O Hf Hf O O O O Hf O O O O O O Hf Hf O Hf O Hf O O Hf O O Hf Hf O O Hf O Hf O Hf O Hf O Hf O O Hf O Hf O O Hf O O O O O O O Hf Hf Mg O O Mg Mg Mg O Mg Mg O O O O Mg O Mg Mg Mg O Mg O O Mg O", "tags": "101011000000111100101101001100010011001110100001010111001011010010110110211222221212112212212221212111111112222111222112211211122212121221211211111111111111111111111111", "positions_angstrom": [[7.562, 7.72, 11.914], [6.463, 9.793, 5.353], [7.446, 4.483, 13.673], [7.145, 3.904, 5.734], [4.663, 3.868, 10.687], [9.375, 0.854, 9.135], [5.062, 9.721, 6.191], [4.737, 3.018, 6.277], [2.286, 0.317, 6.27], [1.471, 7.931, 7.539], [6.609, 5.971, 8.626], [3.157, 4.156, 8.007], [2.506, 5.7, 14.132], [6.108, 7.243, 16.139], [1.266, 8.173, 9.117], [2.279, 5.409, 10.332], [5.326, 6.929, 8.251], [5.747, 4.28, 6.468], [7.95, 0.091, 15.09], [3.699, 2.698, 7.466], [0.687, 9.016, 10.381], [6.24, 1.891, 13.319], [3.79, 0.089, 5.634], [7.55, 2.952, 13.072], [8.681, 3.822, 6.302], [6.807, 9.943, 8.62], [10.08, 10.144, 9.943], [4.099, 10.463, 13.361], [4.597, 8.189, 6.081], [6.177, 4.528, 8.019], [0.676, 4.201, 8.646], [4.031, 2.433, 10.257], [8.748, 3.639, 7.921], [8.982, 10.395, 5.414], [2.406, 6.538, 12.716], [6.808, 5.636, 10.166], [1.889, 9.407, 6.982], [8.011, 6.479, 7.905], [9.725, 2.26, 9.838], [7.71, 0.723, 9.128], [2.142, 4.182, 9.309], [4.516, 2.015, 8.685], [7.56, 3.229, 11.476], [9.978, 0.842, 7.63], [9.97, 1.032, 6.014], [5.452, 10.163, 7.73], [8.366, 7.775, 5.591], [2.43, 2.735, 10.102], [2.732, 6.909, 7.287], [1.317, 4.589, 14.214], [0.962, 0.732, 5.406], [4.702, 1.278, 11.179], [6.37, 9.916, 12.364], [5.28, 0.727, 12.638], [9.45, 2.54, 5.654], [2.49, 1.681, 7.144], [5.687, 5.686, 16.345], [7.912, 9.303, 5.932], [6.225, 8.553, 11.406], [6.46, 9.008, 9.875], [9.066, 6.73, 6.646], [9.178, 7.86, 12.346], [4.341, 6.862, 6.942], [4.889, 5.607, 6.037], [3.303, 8.013, 16.106], [9.337, 5.275, 5.964], [9.753, 3.792, 9.276], [2.477, 6.792, 15.392], [0.046, 7.358, 6.976], [10.242, 7.819, 11.097], [9.603, 4.867, 10.475], [7.828, 9.237, 7.566], [9.511, 9.348, 22.107], [9.913, 5.285, 16.084], [6.161, 2.709, 16.33], [0.124, 0.598, 21.828], [6.843, 7.597, 23.198], [5.691, 2.348, 23.637], [4.252, 2.346, 22.118], [2.883, 9.339, 23.58], [4.151, 4.033, 17.816], [0.439, 5.848, 23.643], [1.107, 0.382, 18.122], [5.692, 5.851, 23.637], [1.528, 2.533, 19.517], [9.185, 9.368, 20.001], [6.843, 4.098, 23.203], [2.882, 5.842, 23.591], [8.976, 0.507, 17.962], [0.125, 4.096, 21.831], [9.508, 2.348, 22.11], [10.356, 2.156, 18.253], [2.846, 0.596, 21.632], [5.372, 4.096, 21.822], [2.883, 2.338, 23.596], [3.635, 7.581, 17.684], [9.51, 5.848, 22.106], [4.057, 2.295, 19.986], [0.44, 2.345, 23.647], [6.855, 5.686, 19.267], [6.903, 2.512, 19.213], [8.959, 2.373, 13.7], [3.99, 5.857, 19.946], [2.292, 0.978, 16.148], [8.041, 4.1, 19.586], [9.027, 7.634, 17.857], [10.302, 6.048, 18.013], [5.373, 7.594, 21.812], [4.254, 5.844, 22.117], [2.849, 7.584, 21.632], [8.13, 2.352, 23.575], [2.619, 7.438, 19.446], [9.169, 2.536, 16.506], [4.841, 7.762, 11.662], [1.591, 7.593, 23.217], [1.59, 4.093, 23.223], [8.099, 4.098, 21.618], [1.254, 2.854, 16.837], [4.661, 3.865, 15.777], [8.099, 0.602, 21.618], [6.84, 0.598, 23.201], [3.589, 9.328, 19.816], [2.659, 0.758, 19.47], [8.13, 9.348, 23.568], [7.585, 1.304, 16.515], [9.281, 2.182, 20.035], [7.793, 7.591, 19.433], [2.847, 4.085, 21.639], [0.44, 9.346, 23.644], [4.256, 9.344, 22.109], [9.304, 6.042, 19.968], [1.592, 0.594, 23.219], [0.71, 1.286, 14.868], [0.127, 7.598, 21.823], [2.883, 4.048, 19.459], [5.692, 9.348, 23.631], [8.131, 5.852, 23.57], [0.968, 7.885, 18.553], [8.101, 7.596, 21.616], [6.621, 9.247, 19.837], [1.629, 5.514, 18.914], [5.37, 0.598, 21.816], [0.102, 3.315, 15.257], [7.718, 0.459, 19.573], [5.207, 9.362, 18.407], [6.285, 7.778, 17.689], [9.255, 9.166, 13.251], [9.612, 0.51, 14.015], [3.262, 8.892, 12.471], [6.46, 3.644, 9.995], [3.53, 2.294, 15.436], [0.683, 5.954, 11.465], [5.183, 5.863, 18.28], [9.429, 6.37, 12.949], [3.951, 4.945, 14.172], [4.844, 8.105, 15.499], [7.334, 7.417, 15.1], [7.386, 9.103, 14.08], [2.584, 9.436, 15.937], [3.914, 5.777, 11.449], [10.204, 9.343, 18.306], [5.217, 2.143, 18.228], [1.806, 9.452, 11.385], [8.519, 5.834, 14.737], [6.363, 0.41, 17.895], [9.656, 4.127, 18.43], [8.078, 5.227, 11.72], [3.698, 0.847, 17.808]]}, "structure_after_r2SCAN": {"cell_angstrom": [10.5, 10.5, 29.0], "elements": "O O O O O Si Si O Si Si Si O Si Si O O O Si O Si Si O O Si Si Si O O O O O Si O O O O O O O O Si O O O Si O O O O O O O O Si O O O Si Si O Si Si Si O Si O Si O O O O O Hf O O O Hf O Hf O O O O O O O Hf O O O Hf Hf O O O O Hf O O O O O O Hf Hf O Hf O Hf O O Hf O O Hf Hf O O Hf O Hf O Hf O Hf O Hf O O Hf O Hf O O Hf O O O O O O O Hf Hf Mg O O Mg Mg Mg O Mg Mg O O O O Mg O Mg Mg Mg O Mg O O Mg O", "tags": "101011000000111100101101001100010011001110100001010111001011010010110110211222221212112212212221212111111112222111222112211211122212121221211211111111111111111111111111", "positions_angstrom": [[7.354, 7.653, 11.828], [6.463, 9.793, 5.353], [7.154, 4.329, 13.414], [7.145, 3.904, 5.734], [4.551, 3.717, 10.76], [9.36, 0.826, 9.127], [5.062, 9.721, 6.191], [4.737, 3.018, 6.277], [2.286, 0.317, 6.27], [1.471, 7.931, 7.539], [6.609, 5.971, 8.626], [3.157, 4.156, 8.007], [2.055, 5.54, 13.87], [5.578, 6.997, 15.748], [1.247, 8.156, 9.117], [2.233, 5.295, 10.398], [5.326, 6.929, 8.251], [5.747, 4.28, 6.468], [7.535, -0.063, 14.715], [3.699, 2.698, 7.466], [0.57, 8.932, 10.374], [5.963, 1.792, 13.131], [3.79, 0.089, 5.634], [7.267, 2.805, 12.817], [8.681, 3.822, 6.302], [6.807, 9.943, 8.62], [9.995, 10.079, 9.919], [3.9, 10.301, 13.37], [4.597, 8.189, 6.081], [6.177, 4.528, 8.019], [0.676, 4.201, 8.646], [3.914, 2.318, 10.251], [8.748, 3.639, 7.921], [8.982, 10.395, 5.414], [2.05, 6.617, 12.644], [6.726, 5.585, 10.152], [1.889, 9.407, 6.982], [8.011, 6.479, 7.905], [9.758, 2.217, 9.823], [7.695, 0.713, 9.136], [2.131, 4.134, 9.307], [4.516, 2.015, 8.685], [7.388, 3.058, 11.232], [9.978, 0.842, 7.63], [9.97, 1.032, 6.014], [5.452, 10.163, 7.73], [8.366, 7.775, 5.591], [2.339, 2.637, 10.005], [2.732, 6.909, 7.287], [0.886, 4.42, 13.764], [0.962, 0.732, 5.406], [4.416, 1.055, 11.106], [6.122, 9.8, 12.229], [5.022, 0.553, 12.555], [9.45, 2.54, 5.654], [2.49, 1.681, 7.144], [5.177, 5.442, 15.969], [7.912, 9.303, 5.932], [6.009, 8.435, 11.281], [6.382, 8.944, 9.799], [9.066, 6.73, 6.646], [8.983, 7.713, 12.194], [4.341, 6.862, 6.942], [4.889, 5.607, 6.037], [2.776, 7.745, 15.774], [9.337, 5.275, 5.964], [9.755, 3.738, 9.249], [1.995, 6.389, 15.282], [0.046, 7.358, 6.976], [10.059, 7.714, 10.961], [9.534, 4.79, 10.441], [7.828, 9.237, 7.566], [8.858, 9.082, 21.677], [9.513, 5.033, 15.732], [5.652, 2.525, 15.954], [-0.529, 0.332, 21.398], [6.19, 7.331, 22.768], [5.038, 2.082, 23.207], [3.599, 2.08, 21.688], [2.23, 9.073, 23.15], [3.59, 3.785, 17.389], [-0.214, 5.582, 23.213], [0.56, 0.109, 17.7], [5.039, 5.585, 23.207], [0.95, 2.258, 19.13], [8.58, 9.103, 19.556], [6.19, 3.832, 22.773], [2.229, 5.576, 23.161], [8.43, 0.276, 17.549], [-0.528, 3.83, 21.401], [8.855, 2.082, 21.68], [9.816, 1.901, 17.852], [2.193, 0.33, 21.202], [4.718, 3.83, 21.392], [2.23, 2.072, 23.166], [3.139, 7.45, 17.357], [8.857, 5.582, 21.676], [3.466, 2.03, 19.543], [-0.214, 2.079, 23.217], [6.273, 5.434, 18.855], [6.328, 2.259, 18.773], [8.688, 2.238, 13.407], [3.396, 5.582, 19.527], [1.847, 0.724, 15.724], [7.461, 3.843, 19.155], [8.464, 7.363, 17.426], [9.759, 5.796, 17.657], [4.72, 7.328, 21.382], [3.601, 5.578, 21.687], [2.196, 7.318, 21.202], [7.477, 2.085, 23.145], [2.043, 7.183, 19.061], [8.706, 2.307, 16.093], [4.654, 7.624, 11.584], [0.938, 7.327, 22.787], [0.937, 3.827, 22.793], [7.446, 3.832, 21.188], [0.79, 2.592, 16.478], [4.174, 3.649, 15.382], [7.446, 0.336, 21.188], [6.187, 0.332, 22.771], [2.999, 9.08, 19.453], [2.082, 0.481, 19.052], [7.477, 9.082, 23.138], [7.082, 1.114, 16.125], [8.682, 1.919, 19.609], [7.199, 7.351, 18.995], [2.194, 3.819, 21.209], [-0.213, 9.079, 23.214], [3.603, 9.078, 21.679], [8.706, 5.787, 19.549], [0.939, 0.328, 22.789], [0.326, 1.085, 14.48], [-0.526, 7.332, 21.393], [2.293, 3.77, 19.019], [5.038, 9.082, 23.201], [7.478, 5.586, 23.14], [0.399, 7.646, 18.18], [7.448, 7.33, 21.186], [6.018, 9.006, 19.41], [1.078, 5.271, 18.492], [4.716, 0.332, 21.386], [-0.323, 3.119, 14.886], [7.135, 0.2, 19.138], [4.611, 9.145, 17.983], [5.739, 7.561, 17.276], [9.07, 8.974, 13.148], [9.234, 0.343, 13.707], [3.024, 8.674, 12.537], [6.248, 3.595, 9.843], [3.035, 2.11, 15.028], [0.528, 5.854, 11.391], [4.606, 5.596, 17.894], [9.182, 6.227, 12.795], [3.525, 4.8, 13.708], [4.277, 7.775, 15.068], [6.847, 7.188, 14.772], [7.128, 8.857, 13.815], [2.045, 9.133, 15.457], [3.785, 5.57, 11.644], [9.628, 9.086, 17.867], [4.648, 1.882, 17.801], [1.617, 9.355, 11.448], [8.138, 5.689, 14.488], [5.824, 0.164, 17.437], [9.104, 3.872, 18.044], [7.961, 5.04, 11.592], [3.18, 0.521, 17.407]]}, "run_times": ["melt and quench of 2 cells with the learned potential PET-MAD, 64 runs (168 atoms): 2,048 to 5,435 s each on 4 vCPUs (AMD EPYC, Intel Xeon).", "r²SCAN relaxation, 128 runs (168 atoms): 111 to 1,016 s each on 16 vCPUs (AMD EPYC, Intel Xeon).", "HSE06 single point, 4 runs (168 atoms): 385 to 671 s each on 16 vCPUs (AMD EPYC, Intel Xeon)."]}